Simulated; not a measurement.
{"formula": "PtTe5", "space_group": "C2/m", "property": "plasma frequency and Fermi velocity", "method": {"name": "r²SCAN+rVV10", "program": "The DFT code and BoltzTraP2 26.3.1", "known_error": "In our tests on 28 metals, its plasma frequencies missed the measured ones by 13% in the median and were mostly too high, most of all in the magnets Fe and FeSn, at 1.7 and 2.6 times the measured."}, "notes": ["BoltzTraP2 interpolated the bands from 15806 irreducible k-points. The sums over the Fermi surface are at 300 K, without spin–orbit coupling. The plasma frequency is Drude's, unscreened. All electrons are taken to have one mean free path λ, which isn't calculated. Correlations that make electrons heavier are left out."], "caution": "Some of these results are doubtful; see the notes after them.", "structure": {"cell": {"a": 12.683, "b": 4.068, "c": 7.829, "beta": 121.25}, "sites": [["Pt", "2a", 0, 0, 0], ["Te", "2d", 0, 0.5, 0.5], ["Te", "4i", 0.1614, 0, 0.8579], ["Te", "4i", 0.374, 0, 0.7456]], "relaxed_in": "r²SCAN+rVV10", "starting_structure": "a calculated one from the Alexandria database"}, "values": {"plasma_frequency_eV": 4.74, "rms_fermi_velocity_1e5_m_per_s": 8.97, "resistivity_times_mean_free_path_1e-16_ohm_m2": 21.2, "lowest_plasma_frequency_eV": 2.7, "highest_plasma_frequency_eV": 7.18, "resistivity_times_mean_free_path_along_best_axis_1e-16_ohm_m2": 10.1, "resistivity_times_mean_free_path_along_worst_axis_1e-16_ohm_m2": 51.3}, "ground_state": {"method": "r²SCAN+rVV10", "program": "dft", "energy_above_hull_meV_per_atom": 66, "magnetic_order": "none"}, "notes_on_the_results": {"notes": ["The plasma frequency is 7.18 eV at 3° from [10−1], 2.93 along b and 2.70 at 25° from the normal to the ab plane, with a root mean square of 4.74. On their own k-mesh, these sums have 0.31 states per eV and atom at the Fermi level.", "The resistivity times λ is 10.1 × 10⁻¹⁶ Ω m² at 3° from [10−1], 44.2 along b and 51.3 at 25° from the normal to the ab plane, with a harmonic mean of 21.2.", "These figures aren't quite converged: between the two densest k-meshes that were used, the lowest, the middle and the highest plasma frequency differ by 0.06, 0.15 and 0.01 eV, and their root mean square by 1%.", "The remaining notes are on the crystal's structure and ground state.", "Another structure of this formula, one from Alexandria in space group P2/m, lies 28 meV per atom below the crystal."]}, "run_times": {"this_property": ["r²SCAN+rVV10 single point with band energies, 22 runs (6 atoms, 288 k-points): from 8 s (bands at 128 k-points) to 44 s (bands at 1,976 k-points) on 16 vCPUs (AMD EPYC), summing to 9.6 min.", "BoltzTraP2, band interpolation and Boltzmann transport, 4 runs (6 atoms, 4 bands): from 10 s (128 irreducible k-points) to 42 s (2,570 irreducible k-points) on 4 vCPUs (AMD EPYC), summing to 78 s.", "BoltzTraP2, band interpolation and Boltzmann transport, 2 runs (6 atoms, 4 bands): 2.9 min (7,352 irreducible k-points) and 13 min (15,806 irreducible k-points) on 32 vCPUs.", "Together these used 11 vCPU-hours."]}}